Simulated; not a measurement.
{"formula": "Cd2PdBr8", "space_group": "C2/m", "property": "refractive index and optical absorption", "method": {"name": "r²SCAN+rVV10 by independent particles, moved to HSE06's gap, without excitons, local fields, phonons or spin–orbit coupling", "program": "dft", "known_error": "In our tests on 54 crystals with direct gaps over 1.2 eV, it missed the refractive index measured below the gap by 3% on average, while Abbe numbers were about a quarter too high, and absorption near the edge was often only half the measured."}, "notes": ["Local fields would lower the index and the absorption most for light polarised perpendicular to its chains.", "The onsets share the error of HSE06's gap. In our tests on nine compounds of Pd, Pt or Ir without moments, none an oxide, fluoride or chloride, HSE06 missed the measured gap by 0.3 eV on average, either way.", "Coordinates of k are in the reciprocal axes of the conventional cell."], "caution": "Some of these results are doubtful; see the notes after them.", "values": {"refractive_index_at_long_wavelengths": 2.67, "electronic_permittivity": 7.12, "refractive_index_at_589_nm": 3.89, "refractive_index_at_589_nm_by_polarisation": {"at 25° from c": 4.02, "at 21° from a": 3.02, "along b": 4.94}, "birefringence_at_long_wavelengths": 0.645, "birefringence_at_589_nm": 1.919, "abbe_number": null, "onset_of_direct_absorption_at_1_per_μm_eV": 1.74, "onset_above_band_gap_eV": 0.11, "onset_of_direct_absorption_at_10_per_μm_eV": 1.81, "direct_absorption_at_589_nm_per_μm": 65, "efficiency_of_an_ideal_solar_cell_0.5_μm_thick_by_direct_absorption_percent": 25.9}, "structure": {"cell": {"a": 13.833, "b": 7.104, "c": 6.739, "beta": 93.78}, "sites": [["Cd", "4i", 0.1542, 0, 0.4877], ["Pd", "2a", 0, 0, 0], ["Br", "4i", 0.1662, 0, 0.8767], ["Br", "4i", 0.3297, 0, 0.3909], ["Br", "8j", 0.0558, 0.2461, 0.2458]], "relaxed_in": "r²SCAN+rVV10", "starting_structure": "a calculated one from the Alexandria database"}, "ground_state": {"method": "r²SCAN+rVV10", "program": "dft", "energy_above_hull_meV_per_atom": 74, "magnetic_order": "none"}, "notes_on_the_results": {"notes": ["Every transition is moved up by 0.55 eV, which makes the least direct gap 1.74 eV, as in HSE06. The band gap in HSE06 is 1.63 eV, and without phonons nothing is absorbed between the two.", "The transition across r²SCAN+rVV10's least direct gap, at a point near k = (0.5, 0, −0.19), is weak: its Kane energy 2|p|²/m is 0.26 eV, as a mean over polarisations. No transition at that point up to 3.0 eV higher has a mean Kane energy of 1 eV. But absorption is strong just above that gap, so the transition across the least direct gap doesn't describe the edge.", "The polarisations' onsets lie close together: their spread, from where one reaches 1 per μm to where all do, is 0.06 eV.", "Up to 9 eV, the mean ε₂, smoothed by 0.1 eV, has peaks of 19 at 2.1 eV, 2.9 at 3.3 eV, 3.4 at 4.7 eV and 2.2 at 6.2 eV.", "Light of 589 nm lies above the direct gap, so the index there is the real part of a complex one, which we haven't tested and which can change fast with the wavelength. The mean index doesn't rise from 656 nm to 486, where it is 4.10 and 1.03, so it has no Abbe number.", "Sunlight (AM1.5G) offers 24.6 mA/cm² above the band gap of 1.63 eV, of which a film 500 nm thick on a mirror, with no reflection at its front, absorbs 21.2 by direct transitions. With only the radiative loss of a perfect absorber with that gap, a film's efficiency would be 25.9%.", "Spin–orbit coupling, which is left out, narrows the least direct gap by 0.11 eV, and may move the onsets by as much.", "The remaining notes are on the crystal's structure and ground state.", "In our tests on compounds of Rh, Ir, Pd, Pt or Au with oxygen or a halogen, so narrow a gap in r²SCAN+rVV10 was typically 45 to 65% narrower than HSE06's, which may itself be too wide."]}, "run_times": {"this_property": ["HSE06 single point with band energies (11 atoms, 48 k-points, bands at 8 k-points): 40 s on 16 vCPUs (Intel Xeon).", "r²SCAN+rVV10 single point with independent-particle optics (11 atoms, 48 k-points, 121 bands, k·p interpolation between the k-points): 43 s on 4 vCPUs (Intel Xeon).", "r²SCAN+rVV10 single point with independent-particle optics (11 atoms, 48 k-points, 1 k-point for the optics, 23 empty bands): 45 s on 4 vCPUs (Intel Xeon).", "Together these used 17 vCPU-minutes."]}}